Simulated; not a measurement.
{"formula": "La2Ir5Si4", "space_group": "Fmmm", "property": "optical response and colour of a metal", "method": {"name": "r²SCAN", "program": "dft", "known_error": "In our tests on 21 metals, its reflectance near 633 nm missed the measured one by 4 percentage points in the median, but by 19 to 28 in copper, TiN and AuAl₂, and in an earlier test by 38 in VN."}, "notes": ["The spectrum is that of independent particles, without local fields or spin–orbit coupling. The free electrons' damping isn't calculated, but taken as 0.1 eV. The transitions between bands are smeared by 0.1 eV, and their lifetimes, which would smooth peaks and dips, are left out.", "A reflectance is a flat surface's at normal incidence, and the colour is that of its mirror reflection in daylight. They and ε are means over polarisations. The film is free-standing and has that mean ε, and the sunlight is AM1.5G. The sphere is far smaller than the wavelength, and a value for a range is a mean over photon energy.", "r²SCAN misplaces the f levels of La, so the transitions from or to them are unreliable.", "The lowest plasmon is taken as the first energy at which ε₁ rises through zero with an ε₂ under 2, or under 5 if that zero is sharp. The strongest peak of energy loss can lie far higher. Over 8 eV ε₁ often grazes zero, so the plasmon can be many eV wide, and another zero could have counted. Its energy hasn't been tested against measurement."], "structure": {"cell": {"a": 5.656, "b": 9.888, "c": 14.053}, "sites": [["La", "8i", 0, 0, 0.37], ["Ir", "4a", 0, 0, 0], ["Ir", "8e", 0.25, 0.25, 0], ["Ir", "8f", 0.25, 0.25, 0.25], ["Si", "16m", 0, 0.1608, 0.129]], "relaxed_in": "r²SCAN", "starting_structure": "a calculated one from the Alexandria database"}, "values": {"unscreened_plasma_energy_of_free_electrons_eV": 4.13, "least_unscreened_plasma_energy_over_polarisations_eV": 2.54, "polarisation_of_plasmon_and_onset": "along c", "lowest_plasmon_eV": 16.55, "interband_onset_eV": null, "reflectance_percent": {"450 nm": 42, "550 nm": 48, "633 nm": 51, "650 nm": 53}, "permittivity_at_633_nm": {"ε1": 1.8, "ε2": 14}, "interband_ε2": {"0.5 eV": 70, "0.75 eV": 23, "1 eV": 15, "1.25 eV": 13, "1.5 eV": 11, "2 eV": 13, "3 eV": 11, "5 eV": 8.8}, "colour_CIELAB": {"L*": 75, "a*": 0, "b*": 6, "C*": 6}, "sunlight_absorbed_by_an_opaque_piece_percent": 47, "daylight_through_a_10_nm_film_percent": 33, "width_of_hyperbolic_range_eV": 0.44, "absorption_of_a_small_sphere_in_water_um2_per_um3": {"400 to 700 nm": 18, "700 to 1350 nm": 4.6}, "mean_interband_ε2_from_800_to_2500_nm": 22}, "ground_state": {"method": "r²SCAN", "program": "dft", "energy_above_hull_meV_per_atom": 89, "magnetic_order": "none"}, "notes_on_the_results": {"notes": ["The free electrons' plasma energy is 4.13 eV (2.5 along a, 2.6 along b and 6.1 along c). The plasmon is given for light polarised along c, where the crystal conducts best. That polarisation's ε₁ first rises through zero at 2.86 eV, but with an ε₂ of 7.6 that is too damped to count as a plasmon. The lowest zero that is sharp, or has little loss, is the plasmon at 16.55 eV.", "Up to 8 eV, the mean ε₂ of the transitions between bands has a local peak of 17 at 1.8 eV. For light polarised along c, the ε₂ of the transitions between bands is already over 1 at 0.3 eV, the lowest energy that is looked at, so no onset is given. A clear window, in which it stays under 1 just above the plasmon, is looked for only where the plasmon lies under 5 eV.", "At 633 nm, by axis, ε is 7.3 + 17i along a, 6.2 + 14i along b and −8.0 + 9.8i along c. Depending on the polarisation, it reflects 46% along a, 43% along b and 63% along c, a contrast of 20 points.", "The absorption of a small sphere of it in water has no strong, clear peak between 0.5 and 5 eV, but rises to 41 μm² per μm³ by 5 eV. The sphere's plasmon needs ε₁ near −3.5 and a small ε₂.", "From 1.23 eV to 1.67 eV the crystal is hyperbolic: ε₁ is negative for one polarisation and positive for another, and in both larger in size than ε₂. The loss matters least at 1.44 eV, where ε is 15 + 11i along a, 12 + 11i along b and −23 + 13i along c. Its lower end is set by the positive ε₁, and just beyond it ε is 10 + 10i along a. Its upper end is set by the positive ε₁, and just beyond it ε is 17 + 18i along a."]}, "run_times": {"this_property": ["r²SCAN single point with independent-particle optics (11 atoms, 324 k-points, 171 bands, k·p interpolation between the k-points): 4.4 min on 4 vCPUs (Intel Xeon)."]}}